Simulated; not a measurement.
{"formula": "Rb2OsF8", "space_group": "Imm2", "property": "band gap", "method": {"name": "HSE06, without phonons or spin–orbit coupling, but for the values that name the coupling", "program": "dft", "known_error": "In our tests on 13 compounds of Ru, Rh or Os without moments, to which it gave under 2.3 eV, HSE06's gap was always wider than the measured one, by 0.35 eV on average."}, "notes": ["If this gap lies between the filled and the empty d levels of Os, excitations within that shell can absorb light far below it.", "The change that spin–orbit coupling makes to the gap is from HSE06 made self-consistent with it.", "Coordinates of k are in the reciprocal axes of the conventional cell."], "values": {"band_gap_eV": 3.24, "gap_type": "indirect", "valence_top_at": "zone-boundary point k = (0.5, 0.5, 0.5)", "conduction_bottom_at": "zone-boundary point k = (0, 0.5, 0.5)", "least_direct_gap_eV": 3.31, "least_direct_gap_at": "zone-boundary point k = (0, 0.5, 0.5)", "band_gap_with_spin_orbit_eV": 2.92, "gap_type_with_spin_orbit": "indirect, but nearly direct", "least_direct_gap_with_spin_orbit_eV": 2.94}, "structure": {"cell": {"a": 6.006, "b": 11.999, "c": 5.142}, "sites": [["Rb", "4d", 0, 0.3247, 0], ["Os", "2a", 0, 0, 0.1041], ["F", "4c", 0.2727, 0, 0.2979], ["F", "4d", 0, 0.1372, 0.3111], ["F", "8e", 0.1942, 0.0988, 0.9093]], "relaxed_in": "r²SCAN", "starting_structure": "a guess, made by putting other elements into another crystal's structure, and relaxing or resizing it with learned potentials"}, "ground_state": {"method": "r²SCAN", "program": "dft", "energy_above_hull_meV_per_atom": 2, "band_gap_eV": 1.62, "band_gap_with_spin_orbit_eV": 1.33, "magnetic_order": "none"}, "run_times": {"this_property": ["HSE06 single point with band energies, 2 runs (11 atoms, bands at 3 k-points): 14 s (32 k-points) and 15 s (48 k-points) on 16 vCPUs.", "HSE06+SOC single point with band energies (11 atoms, 32 k-points, bands at 3 k-points): 3.7 min on 16 vCPUs (Intel Xeon).", "Together these used 67 vCPU-minutes."]}}